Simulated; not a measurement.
{"formula": "Pb2CdO2Cl2", "space_group": "C2/m", "property": "electric field gradients and quadrupole couplings", "method": {"name": "r²SCAN+rVV10", "program": "dft", "known_error": "In our tests on 74 crystals, 83 quadrupole couplings of various elements lay typically 10% from the measured ones, and within 25% four times in five, though small ones can be far off."}, "notes": ["The gradients are for atoms at rest. Vzz is the tensor's principal value of largest size. A coupling is the size of eQVzz/h, for the isotope's tabulated quadrupole moment Q (Stone, IAEA, INDC(NDS)-0833, 2021).", "Spin–orbit coupling is left out, which can move the gradients at and beside Pb. In our tests it moved some heavy elements' by next to nothing, and Bi's in Bi₂Se₃ by over half.", "We haven't compared a gradient at Pb with measurement, so the known error doesn't cover it.", "The remaining notes are on the crystal's structure and ground state.", "The gap in r²SCAN+rVV10 is typically 20 to 30% too narrow, by our tests.", "With spin–orbit coupling a gap in r²SCAN+rVV10 is usually too narrow, so it needn't be nearer the real one than the gap without."], "caution": "Some of these results are doubtful; see the notes after them.", "values": {"sites": {"Pb": {"Vzz_1e21_V_per_m2": 35.1, "asymmetry": 0.95}, "Cd": {"Vzz_1e21_V_per_m2": -19.7, "asymmetry": 0.07}, "O": {"Vzz_1e21_V_per_m2": -1.31, "asymmetry": 0.71, "isotope": "17O", "quadrupole_coupling_size_MHz": 0.81, "highest_NQR_line_MHz": 0.225}, "Cl": {"Vzz_1e21_V_per_m2": -2.09, "asymmetry": 0.83, "Vzz_axis": "at 77° to its shortest bond (to Cd)", "isotope": "35Cl", "quadrupole_coupling_size_MHz": 4.13, "highest_NQR_line_MHz": 2.29}}}, "structure": {"cell": {"a": 12.288, "b": 3.807, "c": 7.677, "beta": 123.52}, "sites": [["Pb", "4i", 0.183, 0, 0.7587], ["Cd", "2a", 0, 0, 0], ["O", "4i", 0.1947, 0, 0.0688], ["Cl", "4i", 0.432, 0, 0.7014]], "relaxed_in": "r²SCAN+rVV10", "starting_structure": "a calculated one from the Materials Project"}, "ground_state": {"method": "r²SCAN+rVV10", "program": "dft", "energy_above_hull_meV_per_atom": 0, "magnetic_order": "none"}, "notes_on_the_results": {"notes": ["By Löwdin's projections, Cl's p orbital along the axis of Vzz holds 1.88 electrons, and the two across it 1.87 each on average. These counts move charge from anions to cations, so they compare only between sites with like neighbours, and to about 0.03 electron. In our tests an imbalance of under 0.2 electron followed the gradient poorly.", "Where the asymmetry is near 1, Vzz's sign and axis say little."]}, "run_times": {"this_property": ["r²SCAN+rVV10 single point with electric field gradients (7 atoms, 240 k-points): 11 s on 4 vCPUs (AMD EPYC).", "r²SCAN+rVV10 single point (7 atoms, 240 k-points): 12 s on 4 vCPUs (AMD EPYC).", "Together these used 92 vCPU-seconds."]}}